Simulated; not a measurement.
{"formula": "YCuO2", "space_group": "R-3m", "property": "point defect", "of": {"defect": "Mg on Y's site"}, "method": {"name": "HSE06 supercell at one k-point, with the atoms held where r²SCAN left them after a search in PBEsol, and corrected for its size", "program": "VASP 6.6.1, with our DFT code for the band gap and the permittivities, and pydefect 0.10.1 for the correction", "known_error": "Only two deep acceptors' levels were checked, which were 0.06 and 0.13 eV deeper than measured; it binds localised holes less deeply than our study in r²SCAN, by up to 2 eV in the widest gaps."}, "notes": ["Charges from +1 to −1 were calculated, in a supercell of 64 atoms whose images lie 9.9 Å apart. There, at one mean-value k-point, away from Γ, VASP relaxed six defect structures with PBEsol, and then, with r²SCAN, the best at each charge that the defect held. A relaxation stops, often at its first step in the second functional, once it is predicted to gain under 4 meV more in the first or 8 meV in the second, and that gain is counted. One that runs out of steps may have up to 50 meV left. The size correction (after Kumagai and Oba) uses a static permittivity of 7.7 to 11.7 by axis.", "Only the nearest neighbours are listed, so longer bonds may be left out.", "The remaining notes are on the crystal's structure and ground state.", "r²SCAN binds monovalent Cu in oxides too weakly against divalent Cu and the metal, by about 0.1 eV for each Cu atom in our test against measurement. So it makes Cu₂O unstable against CuO and Cu, though the real one is stable.", "r²SCAN puts Cu's and Ag's filled d levels too high, so such a compound's gap is typically 0.8 to 1.5 eV too narrow, and can close."], "caution": "Some of these results are doubtful; see the notes after them.", "structure": {"cell": {"a": 3.533, "c": 17}, "sites": [["Y", "3a", 0, 0, 0], ["Cu", "3b", 0, 0, 0.5], ["O", "6c", 0, 0, 0.3936]], "relaxed_in": "r²SCAN", "starting_structure": "a calculated one from the Materials Project"}, "values": {"host_band_gap_eV": 3.92, "stable_charges": [0, -1], "further_charges_may_be_stable": true, "transition_levels": [{"charges": "0/-1", "above_valence_band_eV": null, "below_conduction_band_eV": null}]}, "ground_state": {"method": "r²SCAN", "program": "our DFT code", "energy_above_hull_meV_per_atom": 21, "magnetic_order": "none"}, "notes_on_the_results": {"notes": ["VASP then ran HSE06 on two of the defect's structures and on the perfect cell, with the atoms held. Those are the states that were stable in r²SCAN or might become so, and the hybrid hasn't tested any other charge. The valence-band top is the perfect cell's highest level, moved by r²SCAN's step from its k-point to the true top, and the gap of 3.9 eV is HSE06's by our DFT code.", "As the Fermi level rises through the gap, the defect's charge goes from 0 to −1. (0/−1) isn't settled: at a charge of 0, the study in r²SCAN, with self-interaction taken out, traps its hole, and the hybrid binds it less than that study does, and by under 0.6 eV if at all, on a structure from that study. It isn't known whether the defect can turn positive.", "Counting from the valence-band top, the study from r²SCAN's energies, in the same gap, has (0/−1) at 0.67 eV. That study's energy at a charge of 0 isn't plain r²SCAN's, whose self-interaction tends to spread a carrier. The trapped hole's energy is taken from its orbital, as calculated in the same structure without that carrier.", "At a charge of −1, it has 6 O at 2.20 Å, where Y had 6 O at 2.28 Å.", "With self-interaction taken out, the study in r²SCAN traps a hole 0.67 eV from the valence-band top, at a charge of 0. Methods can differ by half an eV or more on such a carrier, even on one structure.", "These further numbers aren't settled. A state at a charge of 0 isn't counted, since a carrier is bound less than in r²SCAN with its self-interaction taken out. If it is counted, then by HSE06's own states, at 0 and −1, (0/−1) lies 0.25 eV above the valence-band top.", "No starting structure put a second hole into the first one's distortion, so a state with two may lie lower than any here, which would deepen its level or add one.", "HSE06 often makes so wide a gap too narrow, by a few tenths of an eV or, in the widest, by over 2 eV, so levels may lie further from one edge or both than is given, and one just inside the true gap may be missed.", "Another form of this crystal is 1 meV per atom lower, so this one may be unstable to a distortion that this supercell can't hold."]}, "run_times": {"this_property": ["Our DFT code, r²SCAN single point (4 atoms, 196 k-points): 4 s on 4 vCPUs (AMD EPYC).", "Our DFT code, HSE06 single point with band energies, 2 runs (4 atoms, 196 k-points): 15 s (bands at 1 k-point) and 17 s (bands at 3 k-points) on 16 vCPUs (AMD EPYC).", "Our DFT code, r²SCAN single point with band energies (4 atoms, 320 k-points, bands at 4 k-points): 4 s on 4 vCPUs (AMD EPYC).", "Our DFT code, r²SCAN DFPT Γ-point phonons, permittivity and Born charges with their ground state (4 atoms, 256 k-points, further k-points of its own for the field's response): 19 s on 4 vCPUs (AMD EPYC).", "pydefect, finite-size charge corrections, 10 runs: 3 to 5 s each on 4 vCPUs (AMD EPYC), summing to 34 s.", "Its runs, timed or not, include those on the perfect crystal, and the semilocal search for the defect's structures."]}}